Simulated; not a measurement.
{"formula": "KIn2WF8", "space_group": "C2/m", "property": "magnetic ordering temperature, exchange couplings and magnons", "method": {"name": "r²SCAN+U (U = 3 eV on W) fit to collinear orders' energies, with a classical Monte Carlo", "program": "The DFT code and UppASD 6.0.2", "known_error": "On oxides and fluorides with a U it was mostly too low, and came within a quarter of the measured ordering temperature for 7 of 9 in our first test but only 1 of 11 in a second, where it gave 0.1 to 2 times the measured one, and it was far too high for a ferromagnetic iodide."}, "notes": ["These values belong to the calculated collinear order, which may well not be the real one, and another order would have others.", "The couplings are from the energies of collinear orders, with the relaxed crystal held. 10 runs were made, in cells of up to 24 atoms. The k-meshes have 48 to 60 points.", "The Curie–Weiss temperature is much rougher than an ordering temperature, and can have the wrong sign where couplings compete.", "With the same couplings, quantum spins S would have mean-field and Curie–Weiss temperatures (S + 1)/S times as large as these classical ones.", "With a U the couplings and magnons may still be too strong. Classical spins order too low, which can hide that in the temperature.", "The values leave out spin–orbit coupling.", "The remaining notes are on the crystal's structure and ground state.", "The gap in r²SCAN+U may be too narrow, but a U on Mo or W can also open a gap in a crystal that is really a metal.", "The magnetic orders were compared without spin–orbit coupling, which is strong on W, and can change which is lowest.", "r²SCAN+U can choose the wrong magnetic order, or give one to a crystal that really has none."], "caution": "Some of these results are doubtful; see the notes after them.", "structure": {"cell": {"a": 7.874, "b": 7.783, "c": 6.857, "beta": 97.63}, "sites": [["K", "2a", 0, 0, 0], ["In", "4i", 0.4874, 0, 0.7317], ["W", "2c", 0, 0, 0.5], ["F", "4g", 0, 0.3397, 0], ["F", "4i", 0.2034, 0, 0.721], ["F", "8j", 0.1065, 0.1747, 0.3531]], "relaxed_in": "r²SCAN+U (U = 3 eV on W)", "starting_structure": "a calculated one from the Alexandria database"}, "values": {"neel_temperature_K": null}, "ground_state": {"method": "r²SCAN+U", "program": "dft", "energy_above_hull_meV_per_atom": 175, "magnetic_order": "antiferromagnetic", "kind_of_order_is_decided_in_this_method": false}, "notes_on_the_results": {"notes": ["The fit is too poor for any of the figures below to be given as a value. Such a misfit comes from couplings of more than two spins, from orbitals that are filled differently in different orders, or from longer couplings than could be fitted.", "They are fitted to E = −Σ J e·e over pairs of unit vectors, so a positive J favours parallel spins. There are 4 couplings, out to 8.4 Å, which take in those of longer bonds. Of the couplings, 3 are too small to tell from none, and taken as none. The fit has no separate term for one bond within that reach, at 7.87 Å, so its coupling is either missing or taken in by others. The fit misses the energies by 13 meV per spin, where those energies span 44 meV per spin. The spins are W 2.0 μB, by the orders' net moments.", "The chief couplings in meV, each with the first atom's number of such neighbours and how their spins lie: W–W −14.7 (2 at 6.86 Å, opposed).", "All of one atom's couplings add up to: W +29.5 meV. In such a sum each counts as positive where it favours this order. In the model, parallel spins lie 29 meV per spin above this order, with the structure held.", "In the model this order is stable against every small turn, so no spiral, canting or other order lies lower.", "In a classical Monte Carlo (UppASD) it orders at 3.7 K, against 114 K in mean field. Its couplings of over a twentieth of the strongest join the spins only into chains. The Monte Carlo's figure then rests on what little holds the order together, and on the shape of the sample that was simulated, so it isn't given as a value. Whether and where the real crystal orders would also depend on quantum fluctuations and on the anisotropy, which is left out. The Curie–Weiss temperature is −114 K for these classical spins.", "Magnons, by UppASD's linear spin-wave theory without anisotropy: their band is 29 meV wide, and long waves travel at 30 km/s in the fastest direction. The long waves' speed in the slowest direction couldn't be settled.", "The remaining notes are on the crystal's structure and ground state.", "The crystal's relaxation began in space group P-1 with 12 atoms in the primitive cell, and ended within 0.03 Å of the higher symmetry of space group C2/m.", "Started from a learned potential's guess instead, DFT relaxes the crystal into another form, with space group P-1 and 20.39 Å³ per atom, which is 5 meV per atom lower, and which the energy above the hull doesn't count.", "The lowest calculated mixture of competing phases rests on the fitted energy of W, with which that metal's compounds are usually off by 0.1 eV for each of its atoms, and seldom by over 0.3. Alloys and other metal-rich compounds of W are left out in r²SCAN+U, and one of them might lower the mixture."]}, "run_times": {"this_property": ["r²SCAN+U single point, 10 runs (24 atoms, spin-polarised): from 9 s (54 k-points) to 55 s (48 k-points) on 16 vCPUs, summing to 4.6 min.", "UppASD, classical Heisenberg Monte Carlo temperature scan with the model's ground state and spin waves (2 spins and 2 couplings per cell, supercells of some thousands of spins): 24 s on 16 vCPUs (AMD EPYC).", "Together these used 80 vCPU-minutes."]}}